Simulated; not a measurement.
{"formula": "Ag2Au8Bi", "space_group": "C2/m", "property": "optical response and colour of a metal", "method": {"name": "r²SCAN", "program": "dft", "known_error": "In our tests on 21 metals, its reflectance near 633 nm missed the measured one by 4 percentage points in the median, but by 19 to 28 in copper, TiN and AuAl₂, and in an earlier test by 38 in VN."}, "notes": ["The spectrum is that of independent particles, without local fields or spin–orbit coupling. The free electrons' damping isn't calculated, but taken as 0.1 eV. The transitions between bands are smeared by 0.1 eV, and their lifetimes, which would smooth peaks and dips, are left out.", "A reflectance is a flat surface's at normal incidence, and the colour is that of its mirror reflection in daylight. They and ε are means over polarisations. The film is free-standing and has that mean ε, and the sunlight is AM1.5G. The sphere is far smaller than the wavelength, and a value for a range is a mean over photon energy.", "r²SCAN puts the filled d bands of Au too high, so any transitions from them begin too low, in a true metal by some tenths of an eV.", "The lowest plasmon is taken as the first energy at which ε₁ rises through zero with an ε₂ under 2, or under 5 if that zero is sharp."], "structure": {"cell": {"a": 14.136, "b": 5.69, "c": 5.329, "beta": 95.71}, "sites": [["Ag", "4i", 0.3485, 0, 0.2094], ["Au", "4g", 0, 0.2575, 0], ["Au", "4i", 0.1742, 0, 0.8587], ["Au", "8j", 0.1705, 0.2546, 0.3213], ["Bi", "2c", 0, 0, 0.5]], "relaxed_in": "r²SCAN", "starting_structure": "a calculated one from the Alexandria database"}, "values": {"unscreened_plasma_energy_of_free_electrons_eV": 5.29, "least_unscreened_plasma_energy_over_polarisations_eV": 4.79, "polarisation_of_plasmon_and_onset": "in the direction in which the crystal conducts best", "lowest_plasmon_eV": null, "interband_onset_eV": null, "reflectance_percent": {"450 nm": 54, "550 nm": 63, "633 nm": 73, "650 nm": 74}, "permittivity_at_633_nm": {"ε1": -14, "ε2": 12}, "interband_ε2": {"0.5 eV": 109, "0.75 eV": 77, "1 eV": 50, "1.25 eV": 37, "1.5 eV": 23, "2 eV": 11, "3 eV": 9.9, "5 eV": 4.9}, "plasmonic_quality_−ε1/ε2_at_633_nm": 1.1, "colour_CIELAB": {"L*": 84, "a*": 4, "b*": 9, "C*": 10}, "sunlight_absorbed_by_an_opaque_piece_percent": 28, "daylight_through_a_10_nm_film_percent": 34, "width_of_hyperbolic_range_eV": 0.0, "absorption_of_a_small_sphere_in_water_um2_per_um3": {"400 to 700 nm": 22, "700 to 1350 nm": 2.9}, "mean_interband_ε2_from_800_to_2500_nm": 55}, "ground_state": {"method": "r²SCAN", "program": "dft", "energy_above_hull_meV_per_atom": 73, "magnetic_order": "none"}, "notes_on_the_results": {"notes": ["The free electrons' plasma energy is 5.29 eV (6.1 at 22° from c, 4.9 at 28° from a and 4.8 along b). The plasmon is given for light polarised in the direction in which the crystal conducts best. That polarisation's ε₁ first rises through zero at 8.83 eV, but with an ε₂ of 2.7 that is too damped to count as a plasmon. With such a loss a zero counts only if its width is under a fifth of its energy, and this one's width is more than that energy. That polarisation has no plasmon up to 22 eV.", "For light polarised in the direction in which the crystal conducts best, the ε₂ of the transitions between bands is already over 1 at 0.3 eV, the lowest energy that is looked at, so no onset is given.", "At 633 nm, depending on the polarisation, the reflectance runs from 71 to 74%, a contrast of 3 points.", "The absorption of a small sphere of it in water has no strong, clear peak between 0.5 and 5 eV, but rises to 90 μm² per μm³ by 5 eV. The sphere's plasmon needs ε₁ near −3.5 and a small ε₂.", "From 7.89 eV to 8 eV, the highest that is looked at, ε₁ is negative for one polarisation and positive for another. But to count as hyperbolic it has to be larger in size than ε₂ in both, and no such range is 0.05 eV wide. Within that stretch it comes nearest at 7.99 eV, where ε is −0.18 + 3.0i at 31° from a and 0.04 + 3.0i along b."]}, "run_times": {"this_property": ["r²SCAN single point with independent-particle optics (11 atoms, 320 k-points, 80-point k-mesh for the optics, 166 bands, k·p interpolation between the k-points): 36 s on 16 vCPUs (AMD EPYC)."]}}